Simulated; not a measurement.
{"formula": "ScF3", "space_group": "Pm-3m", "property": "the electronic and static permittivities, Born charges and optical vibrations at Γ", "method": {"name": "the dielectric response, starting from the crystal as relaxed in r²SCAN0", "program": "our DFT code", "run_in": "r²SCAN0", "as_run": ["Our DFT code calculated the response to a field and the vibrations at Γ by perturbation theory in r²SCAN0, for the relaxed crystal."], "by_quantity": ["birefringence: r²SCAN0, of the electrons alone, at long wavelengths; in size", "refractive index: r²SCAN0, of the electrons alone, at long wavelengths"], "in_general": "Perturbation theory gives the electronic permittivity and, except in most magnets, the Born charges. Where it can't take the ground state's functional, another stands in. Harmonic vibrations give the ions' part. Against measurements, r²SCAN's electronic permittivity was typically 5% off (HSE06's 2%), at worst 31% high or 66% low, and the top frequency 3%. Across 120 crystals, r²SCAN's static permittivity was typically 4% off below 20, and 21% above. Our DFT code gives the electrons' response and force constants. A repeat uses VASP. Our own scripts take slopes where runs give only forces or Berry phases, impose symmetry and sum rules, find the modes, and apply Gonze and Lee's formulas."}, "notes": ["Our DFT code calculated the response to a field and the vibrations at Γ by perturbation theory in r²SCAN0, for the relaxed crystal."], "structure": {"cell": {"a": 4.016}, "sites": [["Sc", "1a", 0, 0, 0], ["F", "3d", 0.5, 0, 0]], "relaxed_in": "r²SCAN0", "starting_structure": "a measured one from the Crystallography Open Database"}, "values": {"electronic_permittivity": 1.96, "static_permittivity": 6.4, "refractive_index": 1.401, "birefringence": 0, "lowest_optical_vibration_at_Γ_in_cm⁻¹": 138, "highest_vibration_at_Γ_without_the_longitudinal_shift_in_cm⁻¹": 491, "highest_vibration_at_Γ_with_the_longitudinal_shift_in_cm⁻¹": 686}, "notes_on_the_results": {"notes": ["Electronic permittivity ε∞, with the ions held: 1.96. Well below the gap and above the vibrations, the mean gives a refractive index of 1.401.", "Born charges in e, as means over directions: Sc +3.75, F −1.25 (principal values −2.41, −0.67 and −0.67).", "Static permittivity, with the ions free and the cell held: 6.38. Of the 4.42 that the ions add to the mean, 2.82 comes from the vibration at 208 cm⁻¹ (kinetic energy 64% F and 36% Sc) and 1.59 from that at 491 cm⁻¹ (80% F and 20% Sc). The polar vibrations' mean frequency, weighted by what each adds and taken over inverse squares, is 248 cm⁻¹.", "Optical vibrations at Γ, without the longitudinal shift, in cm⁻¹: 138 (×3), 208* (×3), 491* (×3). Those marked * are infrared-active. The lowest one's kinetic energy is 100% F, and the highest one's 80% F and 20% Sc. With the field that a long polar wave brings, the highest frequency in any direction is 686 cm⁻¹, and that vibration's kinetic energy is 64% F and 36% Sc."]}, "run_times": {"this_calculation": ["Our DFT code, r²SCAN0 DFPT Γ-point phonons with their ground state (4 atoms, 128 k-points): 86 s on 16 vCPUs (Intel Xeon).", "Our DFT code, r²SCAN0 single point (4 atoms, 54 k-points): 6 s on 16 vCPUs (AMD EPYC).", "Our DFT code, r²SCAN0 DFPT permittivity and Born charges with their ground state (4 atoms, 54 k-points): 10 s on 16 vCPUs (AMD EPYC).", "Together these used 27 vCPU-minutes."]}}